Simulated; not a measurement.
{"formula": "AuSO4", "space_group": "C2/c", "property": "magnetic ordering temperature, exchange couplings and magnons", "method": {"name": "r²SCAN fit to collinear orders' energies, with a classical Monte Carlo", "program": "The DFT code and UppASD 6.0.2", "known_error": "On insulators in our tests, it came within a quarter of the measured ordering temperature for 8 of 17, and was mostly too high."}, "notes": ["The couplings are from the energies of collinear orders, with the relaxed crystal held. 20 runs were made, in cells of up to 24 atoms. The k-meshes have 30 to 64 points.", "The Curie–Weiss temperature is much rougher than an ordering temperature, and can have the wrong sign where couplings compete.", "A coupling's neighbours are the number of such pairs that an atom of its first site has, on average.", "With the same couplings, quantum spins S would have mean-field and Curie–Weiss temperatures (S + 1)/S times as large as these classical ones.", "The values leave out spin–orbit coupling.", "The remaining notes are on the crystal's structure and ground state.", "r²SCAN can choose the wrong magnetic order, or give one to a crystal that really has none."], "caution": "Some of these results are doubtful; see the notes after them.", "structure": {"cell": {"a": 8.063, "b": 5.197, "c": 8.284, "beta": 96.78}, "sites": [["Au", "4c", 0.25, 0.25, 0], ["S", "4e", 0, 0.0833, 0.25], ["O", "8f", 0.013, 0.2443, 0.104], ["O", "8f", 0.1534, 0.0779, 0.7755]], "relaxed_in": "r²SCAN", "starting_structure": "a calculated one from the Alexandria database"}, "values": {"neel_temperature_K": null, "mean_field_temperature_K": 26, "curie_weiss_temperature_K": -7.4, "model_keeps_the_order": true, "magnon_bandwidth_meV": 18, "fastest_magnon_speed_km_per_s": 6.1, "mean_spins_with_what_they_induce_μB": {"Au": 1.0}, "chief_couplings": [{"pair": "Au–Au", "distance_Å": 4.8, "neighbours": 2, "spins": "parallel", "J_meV": 1.22}, {"pair": "Au–Au", "distance_Å": 4.89, "neighbours": 4, "spins": "opposed", "J_meV": -1.28}, {"pair": "Au–Au", "distance_Å": 5.43, "neighbours": 2, "spins": "opposed", "J_meV": -0.5}, {"pair": "Au–Au", "distance_Å": 6.11, "neighbours": 2, "spins": "opposed", "J_meV": 0.89}]}, "ground_state": {"method": "r²SCAN", "program": "dft", "energy_above_hull_meV_per_atom": 68, "magnetic_order": "antiferromagnetic"}, "notes_on_the_results": {"notes": ["They are fitted to E = −Σ J e·e over pairs of unit vectors, so a positive J favours parallel spins. There are 7 couplings, out to 8.3 Å, which take in those of longer bonds. Of the couplings, 3 are too small to tell from none, and taken as none. The fit has no separate term for 3 bonds within that reach, the shortest at 7.52 Å, so their couplings are either missing or taken in by others. The fit misses the energies by 0.08 meV per spin, where those energies span 7.6 meV per spin. So large a misfit could hide weak couplings that matter, so the results are rough.", "All of one atom's couplings add up to: Au +6.76 meV. In such a sum each counts as positive where it favours this order. In the model, parallel spins lie 4.3 meV per spin above this order, with the structure held.", "This order isn't quite stable in the model, but cooling it in UppASD finds nothing that is lower by a thousandth of its energy.", "In a classical Monte Carlo (UppASD) it orders at 17 K, against 26 K in mean field. In two directions or three the order has next to no stiffness against a slow twist, since its couplings are weak there, or cancel. The Monte Carlo's figure then rests on what little holds the order together, and on the shape of the sample that was simulated, so it isn't given as a value. Whether and where the real crystal orders would also depend on quantum fluctuations and on the anisotropy, which is left out.", "The magnons are from linear spin-wave theory without anisotropy. The long waves' speed in the slowest direction couldn't be settled.", "The remaining notes are on the crystal's structure and ground state.", "The crystal lies 68 meV per atom above another structure of this formula, a measured one (COD 1510264) in space group Pbca.", "Without a U, the gap in r²SCAN of a compound with moments on an open d shell can be several times too narrow."]}, "run_times": {"this_property": ["r²SCAN single point, 4 runs (spin-polarised): from 21 s (12 atoms, 64 k-points) to 70 s (24 atoms, 30 k-points) on 4 vCPUs (Intel Xeon), summing to 2.5 min.", "r²SCAN single point, 16 runs (24 atoms, spin-polarised): from 5 s (36 k-points) to 60 s (40 k-points) on 16 vCPUs, summing to 4.6 min.", "UppASD, classical Heisenberg Monte Carlo temperature scan with the model's ground state and spin waves (2 spins and 10 couplings per cell, supercells of some thousands of spins): 59 s on 16 vCPUs (AMD EPYC).", "Together these used 99 vCPU-minutes."]}}